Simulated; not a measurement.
{"formula": "FrCuCl3", "space_group": "C2/c", "property": "electric field gradients and quadrupole couplings", "method": {"name": "r²SCAN+rVV10", "program": "dft", "known_error": "In our tests on 74 crystals, none a known magnet or with a U, 83 quadrupole couplings lay typically 10% from the measured ones, but small ones can be far off, and in four salts with nearly degenerate d orbitals Fe's Mössbauer splittings were mostly 1.6 to 3 times too large."}, "notes": ["The gradients are for atoms at rest. Vzz is the tensor's principal value of largest size. A coupling is the size of eQVzz/h, for the isotope's tabulated quadrupole moment Q (Stone, IAEA, INDC(NDS)-0833, 2021). A site's number counts its element's sites in the structure's order.", "We haven't compared a gradient at Fr with measurement, so the known error doesn't cover it.", "The gradients are those of the magnetic state, whose order, uneven filling of the orbitals or slight distortion can give a site a gradient or an asymmetry that the structure's symmetry forbids. Where it makes a site's atoms differ, the largest is given. An NQR line leaves out the hyperfine field of that order, which would split it.", "The values leave out spin–orbit coupling.", "The remaining notes are on the crystal's structure and ground state.", "Nearly all the compounds of Fr from which the hull is built are copies of like elements' compounds, so a missing competing phase is likelier than usual.", "Without a U, the gap in r²SCAN+rVV10 of a compound with moments on an open d shell can be several times too narrow.", "r²SCAN+rVV10 can choose the wrong magnetic order, or give one to a crystal that really has none."], "values": {"sites": {"Fr": {"Vzz_1e21_V_per_m2": 13.1, "asymmetry": 0.0}, "Cu": {"Vzz_1e21_V_per_m2": -15.1, "asymmetry": 0.27, "Vzz_axis": "at 89° to its shortest bond (to Cl)", "isotope": "63Cu", "quadrupole_coupling_size_MHz": 80.5, "highest_NQR_line_MHz": 40.8}, "Cl1": {"Vzz_1e21_V_per_m2": -12.4, "asymmetry": 0.19, "isotope": "35Cl", "quadrupole_coupling_size_MHz": 24.5, "highest_NQR_line_MHz": 12.3}, "Cl2": {"Vzz_1e21_V_per_m2": 12.6, "asymmetry": 0.35, "isotope": "35Cl", "quadrupole_coupling_size_MHz": 24.8, "highest_NQR_line_MHz": 12.7}}}, "structure": {"cell": {"a": 7.29, "b": 12.346, "c": 6.074, "beta": 94.83}, "sites": [["Fr", "4e", 0, 0.3367, 0.25], ["Cu", "4a", 0, 0, 0], ["Cl", "4e", 0, 0.855, 0.25], ["Cl", "8f", 0.2352, 0.0818, 0.2153]], "relaxed_in": "r²SCAN+rVV10", "starting_structure": "a guess, made by putting other elements into another crystal's structure, with its cell estimated from like compounds, by learned potentials and a fit to DFT's volumes"}, "ground_state": {"method": "r²SCAN+rVV10", "program": "dft", "energy_above_hull_meV_per_atom": 0, "magnetic_order": "antiferromagnetic"}, "notes_on_the_results": {"notes": ["By Löwdin's projections, Cu's d orbitals hold 9.42 electrons, and dxy + dx²−y² − (dxz + dyz)/2 − dz² is −0.51, with z along the axis of Vzz. These counts move charge from anions to cations, so they compare only between sites with like neighbours, and to about 0.03 electron. A positive imbalance makes Vzz more positive, but uneven p orbitals, which aren't counted, often outweigh it."]}, "run_times": {"this_property": ["r²SCAN+rVV10 single point with electric field gradients (20 atoms, 72 k-points, spin-polarised): 25 s on 16 vCPUs (AMD EPYC).", "r²SCAN+rVV10 single point (20 atoms, 72 k-points, spin-polarised): 63 s on 16 vCPUs (Intel Xeon).", "Together these used 23 vCPU-minutes."]}}